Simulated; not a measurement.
{"series": "Al0.67Sc0.33N with n B on cation sites, in a cell of 48 formula units, as a film at +3% strain", "what_changes": "the number n", "about": "These values are gathered from the members' own records, and the series may have further members that aren't given here. A pair of members is compared in the methods that have both. The methods disagree on it if two put it in opposite orders, each by more than any stated margin, and it's otherwise too close to tell if one is within that margin. Signs are counted likewise. A percentage is null where the mean size is within the margin. Agreement between methods doesn't show that they're right.", "quantities": [{"quantity": "the wurtzite phase's gap, in eV", "methods_and_checks": ["DFT, from structures that the learned potential PET-MAD proposed. Each semilocal functional has its own relaxations, and any other method is a single point on those of r²SCAN+rVV10. A film is a bulk cell, strained from its own composition's stress-free wurtzite phase. The gap counts a defect's level. The nearest checks against measurements follow. The HSE06 gap, against AlScN, AlBN, AlYN and ZnMgO films: 12% off on 13 values (mark 10%); the changes are 39% off; 7 of 8 go the right way. This missed our marks."], "members": [{"member": "n = 0 (Al32Sc16N48)", "r²SCAN+rVV10": 2.87, "r²SCAN": 2.97, "PBEsol": 2.3, "LDA": 2.17, "HSE06": 3.73}, {"member": "n = 4 (Al28Sc16B4N48)", "r²SCAN+rVV10": 2.46, "r²SCAN": 2.5, "PBEsol": 1.97, "LDA": 1.89, "HSE06": 3.31}, {"member": "n = 8 (Al24Sc16B8N48)", "r²SCAN+rVV10": 2.28, "r²SCAN": 2.29, "PBEsol": 1.89, "LDA": 1.83, "HSE06": 3.14}], "agreement": {"margin": 0.03, "all methods": {"on_each_member's_sign": {"agree": 3, "disagree": 0}, "on_each_pair's_order": {"agree": 3, "disagree": 0}}, "r²SCAN against r²SCAN+rVV10": {"on_each_member's_sign": {"agree": 3, "disagree": 0}, "on_each_pair's_order": {"agree": 3, "disagree": 0}, "mean_difference": 0.05, "mean_absolute_difference_as_percent_of_the_mean_size": 2.0, "mean_absolute_difference_in_changes_between_members_as_percent_of_their_mean_size": 15.3}, "PBEsol against r²SCAN+rVV10": {"on_each_member's_sign": {"agree": 3, "disagree": 0}, "on_each_pair's_order": {"agree": 3, "disagree": 0}, "mean_difference": -0.483, "mean_absolute_difference_as_percent_of_the_mean_size": 19.1, "mean_absolute_difference_in_changes_between_members_as_percent_of_their_mean_size": 30.5}, "LDA against r²SCAN+rVV10": {"on_each_member's_sign": {"agree": 3, "disagree": 0}, "on_each_pair's_order": {"agree": 3, "disagree": 0}, "mean_difference": -0.573, "mean_absolute_difference_as_percent_of_the_mean_size": 22.6, "mean_absolute_difference_in_changes_between_members_as_percent_of_their_mean_size": 42.4}, "HSE06 against r²SCAN+rVV10": {"on_each_member's_sign": {"agree": 3, "disagree": 0}, "on_each_pair's_order": {"agree": 3, "disagree": 0}, "mean_difference": 0.857, "mean_absolute_difference_as_percent_of_the_mean_size": 33.8, "mean_absolute_difference_in_changes_between_members_as_percent_of_their_mean_size": 1.7}}}]}